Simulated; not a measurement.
{"formula": "C6H10Cl4CuN8", "space_group": "P2_1/c", "property": "effective masses", "method": {"name": "r²SCAN+rVV10 without spin–orbit coupling or phonons, as the bare bands' conductivity masses, averaged over each edge's carriers at 300 K", "program": "The DFT code and BoltzTraP2 26.3.1", "known_error": "We have no test on magnets or on crystals of molecules or on bands as narrow as its electrons', whose masses depend strongly on the functional, and whose real carriers often hop as small polarons."}, "notes": ["A carrier's mass is the harmonic mean over directions.", "The distance to the next band is the least at one k-point, among the states within 0.1 eV of the edge.", "A density-of-states mass is that of one band with both spins which would hold as many carriers.", "The moments are held in their order, which a real crystal may have lost at 300 K. Another order, even of nearly the same energy, can halve or double a heavy mass.", "Values are capped at 50 mₑ. A heavier mass is only rough, and the interpolation's noise can make it far too light.", "Coordinates of k are in the reciprocal axes of the conventional cell.", "The remaining notes are on the crystal's structure and ground state.", "Without a U, the gap in r²SCAN+rVV10 of a compound with moments on an open d shell can be several times too narrow.", "r²SCAN+rVV10 can choose the wrong magnetic order, or give one to a crystal that really has none."], "caution": "Some of these results are doubtful; see the notes after them.", "structure": {"cell": {"a": 13.652, "b": 6.664, "c": 7.116, "beta": 97.52}, "sites": [["Cu", "2a", 0, 0, 0], ["C", "4e", 0.138, 0.1548, 0.5296], ["C", "4e", 0.2811, 0.5797, 0.1173], ["C", "4e", 0.3821, 0.5631, 0.052], ["N", "4e", 0.1255, 0.1501, 0.0479], ["N", "4e", 0.2123, 0.0727, 0.1296], ["N", "4e", 0.2311, 0.114, 0.5996], ["N", "4e", 0.2764, 0.2145, 0.1619], ["H", "4e", 0.085, 0.0458, 0.4677], ["H", "4e", 0.2332, 0.6857, 0.0324], ["H", "4e", 0.2872, 0.626, 0.2654], ["H", "4e", 0.3775, 0.5129, 0.9055], ["H", "4e", 0.431, 0.0348, 0.6437], ["Cl", "4e", 0.067, 0.7111, 0.294], ["Cl", "4e", 0.437, 0.6921, 0.564]], "relaxed_in": "r²SCAN+rVV10", "starting_structure": "a measured one from the Crystallography Open Database"}, "values": {"electron_mass_mₑ": 8.6, "electron_masses_by_direction_mₑ": {"along c": 5.0, "along b": 6.9, "normal to the bc plane": "over 50"}, "electron_density_of_states_mass_mₑ": 11, "effective_density_of_conduction_states_at_300_K_per_cm3": 8.8e+20, "conduction_bottom_at": "zone-boundary point k = (0, 0.5, 0)", "distance_to_the_next_conduction_band_of_its_spin_eV": 0.0, "distance_to_the_conduction_bottom_of_the_other_spin_eV": 2.15, "hole_mass_mₑ": 2.1, "hole_masses_by_direction_mₑ": {"along c": 1.0, "along b": 2.3, "normal to the bc plane": "over 50"}, "hole_density_of_states_mass_mₑ": 1.7, "effective_density_of_valence_states_at_300_K_per_cm3": 5.4e+19, "valence_top_at": "zone-boundary point k = (0.5, 0, 0)", "distance_to_the_next_valence_band_of_its_spin_eV": 0.2, "distance_to_the_valence_top_of_the_other_spin_eV": 0.38}, "ground_state": {"method": "r²SCAN+rVV10", "program": "dft", "energy_above_hull_meV_per_atom": 335, "magnetic_order": "ferromagnetic", "kind_of_order_is_decided_in_this_method": false}, "notes_on_the_results": {"notes": ["Electrons, whose edge lies at the zone-boundary point k = (0, 0.5, 0): 4.96 mₑ along c, 6.91 along b and over 620 normal to the bc plane, with a harmonic mean of 8.62. Their density-of-states mass, that of one band with both spins which would hold as many carriers as all their valleys do, is 10.7 mₑ. Two bands of one spin meet at the edge, to within 5 meV. The other spin's edge lies about 2.15 eV higher.", "Holes, whose edge lies at the zone-boundary point k = (0.5, 0, 0): 1.00 mₑ along c, 2.26 along b and over 10000 normal to the bc plane, with a harmonic mean of 2.09. Their density-of-states mass, that of one band with both spins which would hold as many carriers as all their valleys do, is 1.67 mₑ. At the edge's own wavevector, the next band of its spin lies 0.29 eV lower. Among the states within 0.1 eV of the edge, that vertical distance falls to about 0.20 eV. The other spin's edge lies about 0.38 eV lower.", "HSE06 puts the conduction bottom near k = (0.33, 0.27, 0.13), so the electrons' masses may differ from these.", "The gap of these bands, 1.31 eV, is well under HSE06's, 3.17, but HSE06 can overstate the gaps of such compounds, so either may be the nearer.", "The remaining notes are on the crystal's structure and ground state.", "The magnetic order is undecided, since the lowest states are too close to rank with confidence."]}, "run_times": {"this_property": ["r²SCAN+rVV10 single point with band energies, 6 runs (58 atoms, 64 k-points, spin-polarised): from 50 s (bands at 2 k-points) to 4.2 min (bands at 259 k-points) on 16 vCPUs (Intel Xeon), summing to 17 min.", "BoltzTraP2, band interpolation and Boltzmann transport (58 atoms, 6 bands, 491 irreducible k-points): 6 s on 4 vCPUs (Intel Xeon).", "Together these used 4.5 vCPU-hours."]}}